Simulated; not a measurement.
{"formula": "C9H11NO4S", "space_group": "P2_1", "property": "electric field gradients and quadrupole couplings", "method": {"name": "r²SCAN+rVV10", "program": "dft", "known_error": "In our tests on 74 crystals, 83 quadrupole couplings of various elements lay typically 10% from the measured ones, and within 25% four times in five, though small ones can be far off."}, "notes": ["The gradients are for atoms at rest. Vzz is the tensor's principal value of largest size. A coupling is the size of eQVzz/h, for the isotope's tabulated quadrupole moment Q (Stone, IAEA, INDC(NDS)-0833, 2021). A site's number counts its element's sites in the structure's order.", "Our tests had no ²H, and no ¹⁴N in a molecule. Where water or a CH₃, NH₃ or NH₄ group turns, a measured coupling is an average, and can be far smaller.", "The remaining notes are on the crystal's structure and ground state.", "In a crystal of molecules, the gap in r²SCAN+rVV10 was typically 35 to 45% narrower than by G₀W₀ in our tests."], "caution": "Some of these results are doubtful; see the notes after them.", "structure": {"cell": {"a": 9.62, "b": 4.896, "c": 10.539, "beta": 100.78}, "sites": [["C", "2a", 0.0386, 0, 0.1344], ["C", "2a", 0.1302, 0.107, 0.5876], ["C", "2a", 0.1743, 0.1084, 0.4691], ["C", "2a", 0.1934, 0.9318, 0.685], ["C", "2a", 0.2643, 0.1304, 0.1015], ["C", "2a", 0.2809, 0.9328, 0.447], ["C", "2a", 0.3004, 0.7574, 0.6619], ["C", "2a", 0.345, 0.7558, 0.5437], ["C", "2a", 0.3831, 0.3323, 0.1412], ["H", "2a", -0.0137, 1.0092, 0.0335], ["H", "2a", 0.0341, 0.5636, 0.8044], ["H", "2a", 0.0476, 0.2456, 0.6044], ["H", "2a", 0.0772, 0.7933, 0.1587], ["H", "2a", 0.126, 0.2486, 0.3941], ["H", "2a", 0.1639, 0.9358, 0.7793], ["H", "2a", 0.3163, 0.9328, 0.3553], ["H", "2a", 0.3525, 0.5236, 0.0907], ["H", "2a", 0.3937, 0.3767, 0.2444], ["H", "2a", 0.4279, 0.6173, 0.5277], ["H", "2a", 0.4321, 0.8676, 0.9412], ["O", "2a", 0.1553, 0.1899, 0.1588], ["O", "2a", 0.2642, 0.9396, 0.0284], ["O", "2a", 0.2766, 0.4398, 0.854], ["O", "2a", 0.4754, 0.3597, 0.7358], ["N", "2a", 0.4865, 0.7355, 0.893], ["S", "2a", 0.3837, 0.5434, 0.7884]], "relaxed_in": "r²SCAN+rVV10", "starting_structure": "a measured one from the Crystallography Open Database"}, "values": {"sites": {"C1": {"Vzz_1e21_V_per_m2": 5.09, "asymmetry": 0.11}, "C2": {"Vzz_1e21_V_per_m2": 3.0, "asymmetry": 0.08}, "C3": {"Vzz_1e21_V_per_m2": 3.35, "asymmetry": 0.07}, "C4": {"Vzz_1e21_V_per_m2": 3.1, "asymmetry": 0.17}, "C5": {"Vzz_1e21_V_per_m2": -3.71, "asymmetry": 0.99}, "C6": {"Vzz_1e21_V_per_m2": 3.08, "asymmetry": 0.06}, "C7": {"Vzz_1e21_V_per_m2": -2.18, "asymmetry": 0.27}, "C8": {"Vzz_1e21_V_per_m2": 3.17, "asymmetry": 0.19}, "C9": {"Vzz_1e21_V_per_m2": 2.86, "asymmetry": 0.61}, "H1": {"Vzz_1e21_V_per_m2": 2.76, "asymmetry": 0.1, "isotope": "2H", "quadrupole_coupling_size_MHz": 0.191, "highest_NQR_line_MHz": 0.148}, "H2": {"Vzz_1e21_V_per_m2": 2.81, "asymmetry": 0.08, "isotope": "2H", "quadrupole_coupling_size_MHz": 0.194, "highest_NQR_line_MHz": 0.15}, "H3": {"Vzz_1e21_V_per_m2": 2.87, "asymmetry": 0.06, "isotope": "2H", "quadrupole_coupling_size_MHz": 0.198, "highest_NQR_line_MHz": 0.151}, "H4": {"Vzz_1e21_V_per_m2": 2.72, "asymmetry": 0.1, "isotope": "2H", "quadrupole_coupling_size_MHz": 0.188, "highest_NQR_line_MHz": 0.146}, "H5": {"Vzz_1e21_V_per_m2": 2.88, "asymmetry": 0.04, "isotope": "2H", "quadrupole_coupling_size_MHz": 0.199, "highest_NQR_line_MHz": 0.151}, "H6": {"Vzz_1e21_V_per_m2": 2.82, "asymmetry": 0.06, "isotope": "2H", "quadrupole_coupling_size_MHz": 0.195, "highest_NQR_line_MHz": 0.149}, "H7": {"Vzz_1e21_V_per_m2": 2.86, "asymmetry": 0.05, "isotope": "2H", "quadrupole_coupling_size_MHz": 0.198, "highest_NQR_line_MHz": 0.151}, "H8": {"Vzz_1e21_V_per_m2": 2.62, "asymmetry": 0.09, "isotope": "2H", "quadrupole_coupling_size_MHz": 0.181, "highest_NQR_line_MHz": 0.14}, "H9": {"Vzz_1e21_V_per_m2": 2.66, "asymmetry": 0.09, "isotope": "2H", "quadrupole_coupling_size_MHz": 0.183, "highest_NQR_line_MHz": 0.142}, "H10": {"Vzz_1e21_V_per_m2": 2.85, "asymmetry": 0.05, "isotope": "2H", "quadrupole_coupling_size_MHz": 0.197, "highest_NQR_line_MHz": 0.15}, "H11": {"Vzz_1e21_V_per_m2": 3.11, "asymmetry": 0.19, "isotope": "2H", "quadrupole_coupling_size_MHz": 0.215, "highest_NQR_line_MHz": 0.171}, "O1": {"Vzz_1e21_V_per_m2": 15.4, "asymmetry": 0.4, "isotope": "17O", "quadrupole_coupling_size_MHz": 9.54, "highest_NQR_line_MHz": 2.78}, "O2": {"Vzz_1e21_V_per_m2": -14.2, "asymmetry": 0.03, "isotope": "17O", "quadrupole_coupling_size_MHz": 8.8, "highest_NQR_line_MHz": 2.64}, "O3": {"Vzz_1e21_V_per_m2": 11.6, "asymmetry": 0.19, "isotope": "17O", "quadrupole_coupling_size_MHz": 7.21, "highest_NQR_line_MHz": 2.15}, "O4": {"Vzz_1e21_V_per_m2": 11.6, "asymmetry": 0.2, "isotope": "17O", "quadrupole_coupling_size_MHz": 7.17, "highest_NQR_line_MHz": 2.13}, "N": {"Vzz_1e21_V_per_m2": -10.2, "asymmetry": 0.34, "Vzz_axis": "at 74° to the line to its nearest atom, an H", "isotope": "14N", "quadrupole_coupling_size_MHz": 5.03, "highest_NQR_line_MHz": 4.2}, "S": {"Vzz_1e21_V_per_m2": 3.63, "asymmetry": 0.1, "isotope": "33S", "quadrupole_coupling_size_MHz": 6.1, "highest_NQR_line_MHz": 3.05}}}, "ground_state": {"method": "r²SCAN+rVV10", "program": "dft", "energy_above_hull_meV_per_atom": 233, "magnetic_order": "none"}, "notes_on_the_results": {"notes": ["By Löwdin's projections, N's p orbital along the axis of Vzz holds 1.75 electrons, and the two across it 1.24 each on average. These counts move charge from anions to cations, so they compare only between sites with like neighbours, and to about 0.03 electron. In our tests such counts followed large changes of a gradient, but not always those of about 10%.", "Where the asymmetry is near 1, Vzz's sign and axis say little.", "The remaining notes are on the crystal's structure and ground state.", "Its volume ends 8% smaller than in the measured structure from which it began. The calculation leaves out thermal and zero-point expansion."]}, "run_times": {"this_property": ["r²SCAN+rVV10 single point with electric field gradients (52 atoms, 80 k-points): 16 s on 16 vCPUs (AMD EPYC).", "r²SCAN+rVV10 single point (52 atoms, 80 k-points): 27 s on 16 vCPUs (AMD EPYC).", "Together these used 11 vCPU-minutes."]}}